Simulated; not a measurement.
{"formula": "Li3HoEr2Se6", "space_group": "C2/m", "property": "effective masses", "method": {"name": "r²SCAN without spin–orbit coupling or phonons, as the bare bands' conductivity masses, averaged over each edge's carriers at 300 K", "program": "Our DFT code and BoltzTraP2 26.3.1", "known_error": "We have no test with 4f electrons in the core, and in our tests against HSE06 with spin–orbit coupling, r²SCAN's mean masses were 8% off for the electrons of 12 semiconductors and 13% off for the holes of nine, which were mostly too light."}, "notes": ["A carrier's mass is the harmonic mean over directions.", "The distance to the next band is the least at one k-point, among the states within 0.1 eV of the edge.", "Real 4f levels, which are left out, can lie within the gap, and then take the place of a band edge.", "Coordinates of k are in the reciprocal axes of the conventional cell.", "The remaining notes are on the crystal's structure and ground state.", "Ho and Er are calculated as trivalent, with their 4f electrons held in the core, so those moments and levels are left out. Their PAW files are pslibrary's, regenerated with an added f projector that was set by agreement with VASP.", "The gap in r²SCAN is usually too narrow, but the 4f levels that are left out, above all Pr's and Tb's, can really lie inside a wide gap, and make the real one narrower still."], "values": {"electron_mass_mₑ": 0.44, "electron_masses_by_direction_mₑ": {"along b": 0.4, "along a": 0.4, "normal to the ab plane": 0.55}, "electron_density_of_states_mass_mₑ": 1.2, "effective_density_of_conduction_states_at_300_K_per_cm3": 3.1e+19, "conduction_bottom_at": "zone-boundary point k = (0, 1, 0)", "distance_to_the_next_conduction_band_eV": 0.57, "hole_mass_mₑ": 0.78, "hole_masses_by_direction_mₑ": {"normal to the ab plane": 0.37, "along a": 1.8, "along b": 1.8}, "hole_density_of_states_mass_mₑ": 2.2, "effective_density_of_valence_states_at_300_K_per_cm3": 8.3e+19, "valence_top_at": "near k = (0.12, 0.12, −0.04)", "distance_to_the_next_valence_band_eV": 0.0}, "structure": {"cell": {"a": 6.97, "b": 12.071, "c": 6.881, "beta": 109.73}, "sites": [["Li", "2a", 0, 0, 0], ["Li", "4g", 0, 0.3336, 0], ["Ho", "2d", 0, 0.5, 0.5], ["Er", "4h", 0, 0.1667, 0.5], ["Se", "4i", 0.2488, 0, 0.7498], ["Se", "8j", 0.2495, 0.1672, 0.2503]], "relaxed_in": "r²SCAN", "starting_structure": "a calculated one from the Alexandria database"}, "ground_state": {"method": "r²SCAN", "program": "our DFT code", "energy_above_hull_meV_per_atom": 0, "magnetic_order_without_4f_moments": "none"}, "notes_on_the_results": {"notes": ["The valence band comes within 0.02 eV of its top at a point near k = (0, 0.22, 0) too."]}, "run_times": {"this_property": ["Our DFT code, r²SCAN single point with band energies, 5 runs (12 atoms, 36 k-points): from 6 s (bands at 68 k-points) to 24 s (bands at 290 k-points) on 16 vCPUs, summing to 94 s.", "Our DFT code, r²SCAN single point with band energies (12 atoms, 36 k-points, bands at 1 k-point): 10 s on 4 vCPUs (Intel Xeon).", "BoltzTraP2, band interpolation and Boltzmann transport (12 atoms, 5 bands, 580 irreducible k-points): 6 s on 4 vCPUs (Intel Xeon).", "Together these used 26 vCPU-minutes."]}}